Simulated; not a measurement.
{"step": "Hf(HN(CH3)2)(N(CH3)2)Cp(NH)* → Hf(N(CH3)2)Cp(NH)* + HN(CH3)2*", "abbreviations": {"Cp": "cyclopentadienyl, C5H5"}, "face": "HfN(100)", "about": "Part of a network of reactions for the thermal atomic layer deposition of HfN on itself. The slab was cut from the crystal at rev-vdW-DF2's lattice (a = 4.529 Å), and is 6.9 Å thick, with its lowest 50% of atoms held and Hf and N outermost. In rev-vdW-DF2 it had the lowest surface energy of 6 endings with the film's own formula, of 6 low-index faces that aren't polar, each in its smallest cell. In rev-vdW-DF2's tests of this slab with Cl, CO and an adatom, a finer k-mesh than the energies' moved an energy of adsorption by up to 0.02 eV (1.1%), a wider cell (where the site was the same) by 0.01 eV (0.6%), and more held layers by 0.07 eV (3.0%), where the percentages are of those energies' mean size. Its low work function can bring the program's warning of density in the vacuum, but 7.5 Å more vacuum moved the energies of NH₃, NH₂ and Br by at most 0.001 eV (0.1% of their binding). Vibrations are taken on a rigid slab, so by the reduced mass the stretch of a bond to one of its N, other than H's, can be a quarter or more too low.", "method": "Plane-wave PAW DFT in our DFT code. rev-vdW-DF2 made the structures and vibrations, from starts that learned potentials proposed, and r²SCAN+rVV10, optB88-vdW and RPBE are single points on those structures. optB88-vdW is close kin to rev-vdW-DF2, so their agreement shows little, and RPBE has no dispersion, so it binds large fragments too weakly. A star marks what is adsorbed. Each fragment is alone in its cell on a clean face, where a film that grows is crowded and rough. Energies are electronic, with no zero-point energy unless they say so. The slab is Hf60N60, with its lowest 60 atoms held, in a cell of 1.54 nm² by 27.5 Å, with a dipole correction. Its k-mesh is 2×2 shifted for structures and 3×3 shifted for energies, which are extrapolated from a Gaussian smearing of 0.2 eV. Each energy had a search for lower electronic states. rev-vdW-DF2's also tested for a magnet, and the other methods have spin only where it found one. Wavenumbers are with the slab held still, so by the reduced mass the stretch of a bond to one of its atoms is too low, by up to about half where that atom is much the lighter. Reactants and products are each at their lowest found, and apart, from runs that aren't among those timed here. Atoms count as bonded within 1.22 times the sum of their covalent radii plus 0.1 Å, and hollows of different stacking aren't told apart.", "search": "The learned potential PET-MAD began 18 scans and 40 guesses with the bonds half made, and refined the lowest, which it also tried at 24 other places. Another learned potential climbed from 32 copies of the lowest tops. DFT tried 2 of the lowest paths, and a lower one may exist. Moves between sites and conformers are taken to be faster than the step. One calculator jumped between all these structures, which is the likely cause of any warning on its trajectory's energy.", "known_errors": ["Against 15 barriers of small molecules on Ru, Rh, Ir and NiAl, derived from measurements (three are those of functionals that match molecular beams, one of them RPBE), the mean absolute error was 0.41 eV (46% of the mean size) in rev-vdW-DF2, 0.50 (55%) in r²SCAN+rVV10, 0.35 (39%) in optB88-vdW and 0.16 (18%) in RPBE. On average rev-vdW-DF2 put the 7 from the gas 0.56 eV (77%) too low, the 5 splittings on the surface 0.29 eV (31%) too low and the 3 recombinations 0.28 eV (22%) too high. In rev-vdW-DF2, 29 differences between them of over 0.2 eV (0.87 on average) were 58% off, and 86% had the right sign. So rev-vdW-DF2 missed our pass mark (0.2 eV and 25%, with differences under 50% off and 85% right in sign). RPBE met it. Trends between faces are barely tested. No measured case had a halogen, a precursor or a large ligand, or was on Mo or a silicide.", "In all 26 whole reactions that were checked against tabulated enthalpies (of metal halides, carbonyls and RuO₄), all four methods put the way from the gaseous precursor to the film too far uphill, by a mean 1.6 to 1.9 eV a molecule (47% to 57% of the mean size). Their spread doesn't show this error, and how it's shared among the steps is unknown.", "A random 162 steps were searched again on PET-MAD alone, about three times as hard and from another seed. In rev-vdW-DF2 its top was over 0.1 eV lower (about 14% of a typical barrier) in 24, and that much higher in 11. Only 10 of the lower ones were converged saddles that lead to the products, and those were at most 0.5 eV lower.", "As a test of the program alone, VASP made r²SCAN+rVV10 single points on the same structures for 1099 steps of smaller fragments without spin. Its barriers differed from our DFT code's by a mean 0.004 eV (0.6% of their mean size), and by at most 0.03."], "outcome": "The top is a saddle that was converged on DFT's forces, with a negative curvature along its mode. DFT relaxations from its two sides gave the structures before and after it. Those could stop at 0.05 eV/Å, so either may be a shelf and no true minimum.", "reaction_energy_eV": {"rev-vdW-DF2": -0.75, "r²SCAN+rVV10": -0.39, "optB88-vdW": -0.74, "RPBE": -1.14, "range": "0.75 eV, 99% of their mean size (0.36 eV without RPBE)", "signs": "agree"}, "in_rev-vdW-DF2": {"apart": {"Hf(HN(CH3)2)(N(CH3)2)Cp(NH)*": "Hf to 4 Hf and 1 N; N to 1 Hf (×2); C to 2 Hf (×3); C to 1 Hf (×2)", "Hf(N(CH3)2)Cp(NH)*": "Hf to 4 Hf and 1 N; N to 1 Hf (×2)", "HN(CH3)2*": "N to 1 Hf"}, "along_the_path": {"before": {"eV_against_the_top_on_the_structures_mesh": -0.06, "parting_Hf1–N6_Å": 2.56, "bonded": "Hf to 4 Hf and 1 N; N to 1 Hf (×2); C to 1 Hf (×2)"}, "top": {"eV_against_the_top_on_the_structures_mesh": 0.0, "parting_Hf1–N6_Å": 3.02, "bonded": "Hf to 4 Hf and 1 N; N to 1 Hf (×2); C to 1 Hf (×2)"}, "after": {"eV_against_the_top_on_the_structures_mesh": -0.52, "parting_Hf1–N6_Å": 4.77, "bonded": "Hf to 4 Hf and 1 N; N to 1 Hf (×2)"}}, "at_the_top": {"bonds_to_the_slab_Å": {"Hf1–N(s)": [2.27], "Hf1–Hf(s)": [3.12, 3.21, 3.42, 3.46], "N16–Hf(s)": [2.31], "C25–Hf(s)": [2.77], "C27–Hf(s)": [2.74], "N31–Hf(s)": [2.11]}, "own_bonds_Å": {"C2–N6": 1.46, "N6–C8": 1.46, "Hf1–N16": 2.27, "C12–N16": 1.47, "N16–C17": 1.47, "Hf1–C21": 2.62, "Hf1–C23": 2.47, "C21–C23": 1.41, "Hf1–C25": 2.38, "C23–C25": 1.45, "Hf1–C27": 2.46, "C25–C27": 1.48, "Hf1–C29": 2.58, "C21–C29": 1.41, "C27–C29": 1.44, "Hf1–N31": 2.01}, "bader_charge_e": -0.8, "bader_charges_e": {"Hf1": 2.03, "C2": 0.33, "N6": -0.98, "C8": 0.33, "C12": 0.29, "N16": -1.21, "C17": 0.31, "C21": -0.1, "C23": -0.18, "C25": -0.33, "C27": -0.33, "C29": -0.15, "N31": -1.45}, "work_function_eV": {"clean": 2.87, "with_it": 2.37}, "d_band_centre_of_the_bonded_atoms_when_clean_eV": 1.44, "largest_move_of_a_slab_atom_Å": 0.22, "wavenumbers_cm-1": "47i 52 59 63 91 99 105 119 121 145 150 156 182 191 204 219 231 235 250 260 262 290 313 321 328 402 414 421 470 492 574 577 593 623 670 723 735 763 801 816 847 877 896 904 928 976 1001 1023 1029 1047 1058 1060 1079 1097 1110 1116 1154 1178 1202 1222 1241 1329 1358 1385 1391 1393 1403 1408 1416 1418 1432 1434 1441 1447 1456 1461 1465 2762 2778 2874 2875 2879 2893 2899 2908 2967 2968 2999 3006 3025 3030 3125 3132 3159 3393 3416", "structure_Å": "Hf1 0.00 0.00 2.35; C2 -0.91 1.53 6.04; H3 -0.76 0.63 6.67; H4 -0.83 2.41 6.70; H5 -1.93 1.48 5.63; N6 0.07 1.53 4.96; H7 -0.07 2.33 4.34; C8 1.43 1.59 5.50; H9 1.60 2.46 6.15; H10 1.63 0.68 6.09; H11 2.16 1.62 4.67; C12 -2.14 2.38 2.77; H13 -2.23 2.44 3.87; H14 -1.26 2.95 2.45; H15 -3.06 2.87 2.37; N16 -2.05 0.99 2.29; C17 -3.19 0.25 2.85; H18 -3.18 -0.79 2.50; H19 -3.19 0.26 3.96; H20 -4.15 0.72 2.53; C21 0.24 -1.40 4.55; H22 0.11 -0.97 5.54; C23 1.43 -1.41 3.79; H24 2.40 -1.03 4.11; C25 1.17 -2.07 2.53; H26 1.94 -2.66 2.02; C27 -0.26 -2.44 2.54; H28 -0.66 -3.33 2.02; C29 -0.79 -1.99 3.80; H30 -1.83 -2.11 4.12; N31 1.17 1.63 2.17; H32 1.76 2.22 2.76; Hf(s) -1.15 -2.21 -0.04; Hf(s) 1.98 -1.43 -0.04; Hf(s) -1.96 0.93 -0.02; Hf(s) 1.22 1.75 0.07; N(s) 0.02 -0.21 0.09"}}, "notes": ["Whatever has over nine atoms other than H is in a wider cell than the rest. Each energy is taken against its own cell's clean slab."], "run_times": ["a search for a fragment's poses with the learned potential PET-MAD (152 atoms): 2,026 s on 16 vCPUs (Intel Xeon).", "a search for a step's saddles with the learned potential PET-MAD (152 atoms): 2,242 s on 16 vCPUs (Intel Xeon).", "rev-vdW-DF2 search for a saddle and its ends in our DFT code, with the learned potential PET-MAD choosing the steps, 2 runs (152 atoms): 2,382 to 8,901 s each on 16 vCPUs (AMD EPYC, Intel Xeon).", "rev-vdW-DF2 relaxation of a slab in our DFT code (120 atoms): 125 s on 16 vCPUs (AMD EPYC).", "a run of our DFT code that needed more memory, 2 runs (120 to 152 atoms): 345 to 355 s each on 16 vCPUs (AMD EPYC).", "rev-vdW-DF2 single point on a slab in our DFT code, with a search for lower electronic states, 2 runs (120 to 152 atoms): 630 to 1,102 s each on 32 vCPUs (AMD EPYC, Intel Xeon).", "r²SCAN+rVV10 single point on a slab in our DFT code, with a search for lower electronic states, 2 runs (120 to 152 atoms): 994 to 2,141 s each on 16 vCPUs (Intel Xeon).", "optB88-vdW single point on a slab in our DFT code, with a search for lower electronic states, 2 runs (120 to 152 atoms): 261 to 323 s each on 16 vCPUs (Intel Xeon).", "RPBE single point on a slab in our DFT code, with a search for lower electronic states, 2 runs (120 to 152 atoms): 226 to 242 s each on 16 vCPUs (AMD EPYC, Intel Xeon).", "rev-vdW-DF2 single point on a slab in our DFT code, with a search for lower electronic states (120 atoms): 122 s on 16 vCPUs (AMD EPYC).", "searches for saddles and their ends with a learned potential, and not DFT (152 atoms): 35 s on one shared H100.", "rev-vdW-DF2 force constants of an adsorbate by finite differences in our DFT code, 6 runs (152 atoms): 1,465 to 4,511 s each on 16 vCPUs (AMD EPYC, Intel Xeon)."]}